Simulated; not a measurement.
{"formula": "Eu3TaAs3O", "space_group": "Pnma", "property": "orbital make-up of the electronic states", "method": {"name": "r²SCAN+rVV10, with Löwdin's projections of the states", "program": "our DFT code", "known_error": "In our tests on 61 crystals, our DFT code and VASP agreed within 0.05 eV on a centre and 1 point on a share nine times in ten, but another choice of orbitals often changes a share by 10 to 60% of itself, and typically moves a centre by 0.1 eV, or by 0.3 for an early metal's d and 0.7 for a metal's p."}, "notes": ["Our DFT code projects the states on free atoms' orbitals, made orthogonal by Löwdin's method, and our own script averages over energy, so counts and shares are approximate.", "A shell's centre is the mean energy of the middle 80% of its filled states, over all its element's atoms, and its marks are the means around their 10% and 90% points. Its count includes its share of the bonds, so a formally empty shell has one too.", "What a shell has below the lowest energy that is counted, as in the 2s bands of N, O and F, is left out, so its count can be short.", "Energies are from the Fermi level, and states are counted down to −12 eV, or −17 for As 4s. A shell may have gaps between its marks, so its centre is a mean and needn't be a level. Weight in a distant band can pull a mark far out, and the centre too.", "Densities of states are of both spins, and are converged to about 5%, except beside narrow peaks and in dips. Those at the Fermi level are averaged over about 0.1 eV, so beside a steep edge they take in its tail.", "The rest of the states lies in shells that aren't named, such as most elements' outer s, or in no orbital, as between the atoms. Most metals' empty p shells aren't projected on, so their neighbours' counts and shares take in part of that weight.", "The d shell of Eu is wide enough to take in part of the neighbours' states, so its weight in the filled states and at the Fermi level can be too high.", "These states are calculated without spin–orbit coupling, which would split Eu 4f and Ta 5d.", "The remaining notes are on the crystal's structure and ground state.", "r²SCAN can make the volume of a compound of divalent Eu 5% too small."], "caution": "The crystal's structure or ground state is in some doubt; see the notes after the results.", "structure": {"cell": {"a": 6.182, "b": 10.509, "c": 12.526}, "sites": [["Eu", "4c", 0.2343, 0.25, 0.128], ["Eu", "8d", 0.25, 0.5408, 0.3739], ["Ta", "4c", 0.1608, 0.25, 0.5532], ["As", "4c", 0.2373, 0.25, 0.3626], ["As", "8d", 0.2409, 0.5399, 0.1259], ["O", "4c", 0.3552, 0.25, 0.9414]], "relaxed_in": "r²SCAN+rVV10", "starting_structure": "a measured one from the Crystallography Open Database"}, "values": {"filled_shells": {"Eu 5d": {"electrons_per_atom": 1.4, "centre_eV": -3.94, "lower_mark_eV": -10.7, "upper_mark_eV": -1.2}, "Eu 4f": {"electrons_per_atom": 6.8, "centre_eV": -0.33, "lower_mark_eV": -0.4, "upper_mark_eV": -0.2}, "Ta 5d": {"electrons_per_atom": 3.5, "centre_eV": -3.83, "lower_mark_eV": -7.9, "upper_mark_eV": -1.6}, "As 4s": {"electrons_per_atom": 1.5, "centre_eV": -10.91, "lower_mark_eV": -11.3, "upper_mark_eV": -10.0}, "As 4p": {"electrons_per_atom": 3.8, "centre_eV": -2.8, "lower_mark_eV": -4.0, "upper_mark_eV": -1.9}, "O 2p": {"electrons_per_atom": 4.7, "centre_eV": -6.2, "lower_mark_eV": -6.5, "upper_mark_eV": -5.2}}, "states_at_the_fermi_level_per_eV_per_atom": 0.14, "mean_states_per_eV_per_atom_in_ranges_from_the_fermi_level": {"−1.5 to 0 eV": 1.76, "−0.3 to 0 eV": 3.39, "0 to 0.3 eV": 0.16, "0 to 1.5 eV": 0.5}, "shares_at_the_fermi_level_percent": {"Eu 4f": 82, "Eu 5d": 7, "As 4p": 5, "Ta 5d": 3, "O 2p": 1, "the rest": 1}, "states_at_the_fermi_level_per_eV_per_atom_of_its_element": {"Eu 5d": 0.028, "Eu 4f": 0.31, "Ta 5d": 0.035, "As 4s": 0.001, "As 4p": 0.021, "O 2p": 0.009}}, "ground_state": {"method": "r²SCAN+rVV10", "program": "our DFT code", "energy_above_hull_meV_per_atom": 0, "magnetic_order": "ferromagnetic"}, "notes_on_the_results": {"notes": ["Within 1.5 eV of the Fermi level the density of states, per eV and atom and averaged over about 0.1 eV, is highest (9.33) at −0.35 eV. It stays above half of that from −0.47 to −0.18 eV. Unaveraged, it is under 0.002, as in a gap or a very light band, from about −1.27 to −0.57 eV.", "The remaining notes are on the crystal's structure and ground state.", "Its volume ends 5% smaller than in the measured structure from which it began, which is beyond the usual error.", "r²SCAN puts europium's filled 4f states too high, which often closes a gap, and then makes its magnetic order unreliable. In that functional the crystal's electrons nearly fill whole bands, so the real one may well be a semiconductor.", "Spin–orbit coupling takes the ground state's density of states at the Fermi level from 0.14 to 0.39 per eV per atom.", "r²SCAN+rVV10 can choose the wrong magnetic order in a metal."]}, "run_times": {"this_property": ["Our DFT code, r²SCAN+rVV10 single point with density of states (32 atoms, 72 k-points, 462-point k-mesh for the density of states, spin-polarised): 19 min on 16 vCPUs (Intel Xeon)."]}}